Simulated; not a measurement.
{"formula": "Sc2Nb4Si3C3", "space_group": "C2/c", "property": "orbital make-up of the electronic states", "method": {"name": "r²SCAN, with Löwdin's projections of the states", "program": "our DFT code", "known_error": "In our tests on 61 crystals, our DFT code and VASP agreed within 0.05 eV on a centre and 1 point on a share nine times in ten, but another choice of orbitals often changes a share by 10 to 60% of itself, and typically moves a centre by 0.1 eV, or by 0.3 for an early metal's d and 0.7 for a metal's p."}, "notes": ["Our DFT code projects the states on free atoms' orbitals, made orthogonal by Löwdin's method, and our own script averages over energy, so counts and shares are approximate.", "A shell's centre is the mean energy of the middle 80% of its filled states, over all its element's atoms, and its marks are the means around their 10% and 90% points. Its count includes its share of the bonds, so a formally empty shell has one too.", "Energies are from the Fermi level, and states are counted down to −17 eV. A shell may have gaps between its marks, so its centre is a mean and needn't be a level. Weight in a distant band can pull a mark far out, and the centre too.", "Densities of states are of both spins, and are converged to about 5%, except beside narrow peaks and in dips. Those at the Fermi level are averaged over about 0.1 eV, so beside a steep edge they take in its tail.", "The rest of the states lies in shells that aren't named, such as most elements' outer s, or in no orbital, as between the atoms. Most metals' empty p shells aren't projected on, so their neighbours' counts and shares take in part of that weight.", "The d shell of Sc is wide enough to take in part of the neighbours' states, so its weight in the filled states and at the Fermi level can be too high."], "values": {"filled_shells": {"Sc 3d": {"electrons_per_atom": 1.9, "centre_eV": -2.58, "lower_mark_eV": null, "upper_mark_eV": -0.4}, "Nb 4d": {"electrons_per_atom": 4.1, "centre_eV": -3.42, "lower_mark_eV": null, "upper_mark_eV": -0.7}, "Si 3p": {"electrons_per_atom": 2.8, "centre_eV": -3.3, "lower_mark_eV": null, "upper_mark_eV": -1.1}, "C 2p": {"electrons_per_atom": 3.2, "centre_eV": -3.99, "lower_mark_eV": -5.4, "upper_mark_eV": -2.3}}, "states_at_the_fermi_level_per_eV_per_atom": 0.35, "mean_states_per_eV_per_atom_in_ranges_from_the_fermi_level": {"−1.5 to 0 eV": 0.38, "−0.3 to 0 eV": 0.36, "0 to 0.3 eV": 0.39, "0 to 1.5 eV": 0.5}, "shares_at_the_fermi_level_percent": {"Nb 4d": 58, "Sc 3d": 17, "Si 3p": 14, "C 2p": 6, "the rest": 6}, "states_at_the_fermi_level_per_eV_per_atom_of_its_element": {"Sc 3d": 0.35, "Nb 4d": 0.61, "Si 3p": 0.2, "C 2p": 0.079}}, "structure": {"cell": {"a": 9.52, "b": 5.503, "c": 13.624, "beta": 103.82}, "sites": [["Sc", "8f", 0.0451, 0.0807, 0.8957], ["Nb", "8f", 0.1135, 0.4104, 0.0891], ["Nb", "8f", 0.2224, 0.4194, 0.4108], ["Si", "4e", 0, 0.5293, 0.25], ["Si", "8f", 0.1964, 0.1095, 0.2513], ["C", "4c", 0.25, 0.25, 0], ["C", "8f", 0.0847, 0.2537, 0.5001]], "relaxed_in": "r²SCAN", "starting_structure": "a calculated one from the Open Quantum Materials Database"}, "ground_state": {"method": "r²SCAN", "program": "our DFT code", "energy_above_hull_meV_per_atom": 111, "magnetic_order": "none"}, "notes_on_the_results": {"notes": ["Part of Sc 3d lies far down, among the s bands, which pull its lower mark down to −7.7 eV, so that isn't given as a value.", "Part of Nb 4d lies far down, among the s bands, which pull its lower mark down to −8.2 eV, so that isn't given as a value.", "Part of Si 3p lies far down, among the s bands, which pull its lower mark down to −7.1 eV, so that isn't given as a value.", "Within 1.5 eV of the Fermi level the density of states, per eV and atom and averaged over about 0.1 eV, is highest (0.60) at +0.95 eV. Within 1.5 eV of the Fermi level it is lowest (0.31) at −0.70 eV."]}, "run_times": {"this_property": ["Our DFT code, r²SCAN single point with density of states (24 atoms, 8×8×8 k-mesh, 14×14×14 k-mesh for the density of states): 13 min on 16 vCPUs (Intel Xeon)."]}}